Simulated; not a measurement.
{"formula": "KBaOF", "space_group": "R3m", "property": "effective masses", "method": {"name": "r²SCAN without spin–orbit coupling or phonons, as the bare bands' conductivity masses, averaged over each edge's carriers at 300 K", "program": "The DFT code and BoltzTraP2 26.3.1", "known_error": "We have no test on bands as narrow as its holes', whose masses depend strongly on the functional, and whose real carriers often hop as small polarons, while in our tests the electrons' masses of 12 semiconductors were 8% off HSE06's."}, "notes": ["A carrier's mass is the harmonic mean over directions.", "The distance to the next band is the least at one k-point, among the states within 0.1 eV of the edge.", "Values are capped at 50 mₑ. A heavier mass is only rough, and the interpolation's noise can make it far too light.", "Coordinates of k are in the reciprocal axes of the conventional cell.", "The remaining notes are on the crystal's structure and ground state.", "The gap in r²SCAN is typically 20 to 30% too narrow, by our tests."], "values": {"electron_mass_mₑ": 0.5, "electron_density_of_states_mass_mₑ": 0.49, "effective_density_of_conduction_states_at_300_K_per_cm3": 8.6e+18, "conduction_bottom_at": "Γ", "distance_to_the_next_conduction_band_eV": 1.92, "hole_mass_mₑ": 5.4, "hole_masses_by_direction_mₑ": {"in the ab plane": 3.6, "along c": "over 50"}, "hole_density_of_states_mass_mₑ": 18, "effective_density_of_valence_states_at_300_K_per_cm3": 1.9e+21, "valence_top_at": "zone-boundary point k = (0, 0.5, 1)", "distance_to_the_next_valence_band_eV": 0.13}, "structure": {"cell": {"a": 3.92, "c": 18.848}, "sites": [["K", "3a", 0, 0, 0], ["Ba", "3a", 0, 0, 0.4895], ["O", "3a", 0, 0, 0.7605], ["F", "3a", 0, 0, 0.2484]], "relaxed_in": "r²SCAN", "starting_structure": "a calculated one from the Alexandria database"}, "ground_state": {"method": "r²SCAN", "program": "dft", "energy_above_hull_meV_per_atom": 58, "magnetic_order": "none"}, "notes_on_the_results": {"notes": ["Holes, whose edge lies at the zone-boundary point k = (0, 0.5, 1): 3.59 mₑ in the ab plane and 690 along c, with a harmonic mean of 5.37. Their density-of-states mass, with all bands and valleys, is 17.6 mₑ. At the edge's own wavevector, the next band lies 0.20 eV lower. Among the states within 0.1 eV of the edge, that vertical distance falls to about 0.13 eV."]}, "run_times": {"this_property": ["r²SCAN single point with band energies, 5 runs (4 atoms, 108 k-points): from 5 s (bands at 41 k-points) to 14 s (bands at 320 k-points) on 4 vCPUs (Intel Xeon), summing to 54 s.", "BoltzTraP2, band interpolation and Boltzmann transport (4 atoms, 4 bands, 376 irreducible k-points): 11 s on 4 vCPUs (Intel Xeon).", "Together these used 4.3 vCPU-minutes."]}}